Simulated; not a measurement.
{"formula": "K4SnS4", "space_group": "P4_2/nmc", "property": "Bader charges", "method": {"name": "r²SCAN+rVV10, with Bader's analysis of the density", "program": "our DFT code", "known_error": "In our tests on over 100 crystals, our DFT code's and VASP's mean charges of an element differed by 0.01 e in the median, and by about 0.3 e at most, in perchlorates, where our DFT code's match a calculation with all the electrons."}, "notes": ["A Bader charge is not an oxidation state: in a salt it's usually smaller, and in an alloy it also counts how the atoms share the space.", "Our own script averages the atoms' charges, and gives any maximum of the density on a bond between two like atoms of a non-metal or metalloid to those atoms.", "The values leave out spin–orbit coupling.", "The remaining notes are on the crystal's structure and ground state.", "The gap in r²SCAN+rVV10 is typically 20 to 30% too narrow, by our tests."], "caution": "The crystal's structure or ground state is in some doubt; see the notes after the results.", "structure": {"origin_choice": 2, "cell": {"a": 8.814, "c": 7.036}, "sites": [["K", "8g", 0.25, 0.0234, 0.605], ["Sn", "2a", 0.75, 0.25, 0.75], ["S", "8g", 0.25, 0.5289, 0.0519]], "relaxed_in": "r²SCAN+rVV10", "starting_structure": "a calculated one from the Alexandria database"}, "values": {"mean_charges_e": {"K": 0.82, "Sn": 1.54, "S": -1.2}, "mean_basin_volumes_Å3": {"K": 22.7, "Sn": 17.1, "S": 41.0}}, "ground_state": {"method": "r²SCAN+rVV10", "program": "our DFT code", "energy_above_hull_meV_per_atom": 11, "magnetic_order": "none"}, "notes_on_the_results": {"notes": ["The remaining notes are on the crystal's structure and ground state.", "The crystal lies 11 meV per atom above another structure of this formula, one built by analogy with a form of Rb₄SnS₄, in space group P-43n."]}, "run_times": {"this_property": ["Our DFT code, r²SCAN+rVV10 single point with Bader charges (18 atoms, 72 k-points): 37 s on 4 vCPUs (Intel Xeon)."]}}